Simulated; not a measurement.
{"formula": "C15H19ClO3", "space_group": "P-1", "property": "refractive index and optical absorption", "method": {"name": "r²SCAN+rVV10 by independent particles, moved to HSE06's gap, without excitons, local fields, phonons or spin–orbit coupling", "program": "dft", "known_error": "In our tests on three crystals of molecules or rare-gas atoms the refractive index was 6 to 9% too high, partly because their relaxed cells are denser than the measured ones."}, "notes": ["Local fields, which are strong in a molecule or a molecular ion, would lower the index most along its bonds, and can halve the birefringence, though they hardly changed a carbonate's.", "The onsets rest on HSE06's gap, which is too narrow in such crystals, and leave out excitons, which lower a real edge and so take back much of that error, or reverse it. In our two tests, that gap lay 0.3 and 0.4 eV above the measured edge of absorption.", "Coordinates of k are in the reciprocal axes of the conventional cell.", "The remaining notes are on the crystal's structure and ground state.", "In a crystal of molecules, the gap in r²SCAN+rVV10 was typically 35 to 45% narrower than by G₀W₀ in our tests."], "structure": {"cell": {"a": 8.392, "b": 9.09, "c": 10.428, "alpha": 71.42, "beta": 75.01, "gamma": 73.03}, "sites": [["C", "2i", 0.0122, 0.2132, 0.2745], ["C", "2i", 0.0184, 0.2589, 0.1329], ["C", "2i", 0.1136, 0.6248, 0.92], ["C", "2i", 0.1048, 0.0979, 0.834], ["C", "2i", 0.122, 0.7173, 0.6376], ["C", "2i", 0.1963, 0.2583, 0.5974], ["C", "2i", 0.25, 0.5511, 0.8343], ["C", "2i", 0.252, 0.5988, 0.6927], ["C", "2i", 0.2558, 0.1351, 0.7235], ["C", "2i", 0.3487, 0.5551, 0.2732], ["C", "2i", 0.382, 0.4217, 0.9014], ["C", "2i", 0.3737, -0.0154, 0.6903], ["C", "2i", 0.3679, 0.8085, 0.0889], ["C", "2i", 0.4752, 0.266, 0.7219], ["C", "2i", 0.466, 0.6665, 0.1861], ["H", "2i", 0.0224, 0.2068, 0.8584], ["H", "2i", 0.0322, 0.0434, 0.7969], ["H", "2i", 0.1123, 0.586, 1.0297], ["H", "2i", 0.1256, 0.2045, 0.0663], ["H", "2i", 0.1094, 0.2141, 0.5651], ["H", "2i", 0.1284, 0.3713, 0.6218], ["H", "2i", 0.1279, 0.7566, 0.5274], ["H", "2i", 0.1454, 0.015, 0.9275], ["H", "2i", 0.2362, 0.623, 0.327], ["H", "2i", 0.301, 0.2781, 0.5122], ["H", "2i", 0.2636, 0.8767, 0.1488], ["H", "2i", 0.3045, 0.9275, 0.652], ["H", "2i", 0.3107, 0.505, 0.2068], ["H", "2i", 0.3547, 0.5474, 0.6213], ["H", "2i", 0.3172, 0.7642, 0.0258], ["H", "2i", 0.4094, 0.4574, 0.3501], ["H", "2i", 0.4189, 0.9002, 0.7817], ["H", "2i", 0.4821, 0.012, 0.6113], ["H", "2i", 0.4496, 0.8862, 0.0204], ["O", "2i", 0.3414, 0.2049, 0.7906], ["O", "2i", 0.3702, 0.3855, 0.0259], ["O", "2i", 0.4552, 0.735, 0.3953], ["Cl", "2i", 0.1738, 0.0627, 0.3418]], "relaxed_in": "r²SCAN+rVV10", "starting_structure": "a measured one from the Crystallography Open Database"}, "values": {"refractive_index_at_long_wavelengths": 1.66, "electronic_permittivity": 2.74, "refractive_index_at_589_nm": 1.69, "refractive_index_at_589_nm_by_polarisation": {"at 28° from b": 1.54, "at 38° from c": 1.71, "at 51° from a": 1.8}, "birefringence_at_long_wavelengths": 0.228, "birefringence_at_589_nm": 0.263, "abbe_number": 30, "onset_of_direct_absorption_at_1_per_μm_eV": 4.48, "onset_above_band_gap_eV": 0.02, "onset_of_direct_absorption_at_10_per_μm_eV": 4.84, "direct_absorption_at_589_nm_per_μm": 0, "efficiency_of_an_ideal_solar_cell_0.5_μm_thick_by_direct_absorption_percent": 0.0}, "ground_state": {"method": "r²SCAN+rVV10", "program": "dft", "energy_above_hull_meV_per_atom": 155, "magnetic_order": "none"}, "notes_on_the_results": {"notes": ["Every transition is moved up by 1.15 eV, which makes the least direct gap 4.48 eV, as in HSE06. That is also its band gap, to within 0.02 eV.", "The transition across r²SCAN+rVV10's least direct gap, at a point near k = (0.54, 0.18, 0.29), is weak: its Kane energy 2|p|²/m is 0.03 eV, as a mean over polarisations. The first transition at that point whose mean Kane energy is 1 eV or more lies 0.41 eV higher.", "Some polarisation reaches 1 per μm at 4.48 eV, and at 5.23 eV all of them do, a spread of 0.75 eV. The first polarisation lies at 33° from c and the last at 8° from b, 86° apart. In between, the strongest absorption falls back to 1.5 per μm, at 4.71 eV.", "Up to 11 eV, the mean ε₂, smoothed by 0.1 eV, has peaks of 3.5 at 5.0 eV, 1.6 at 6.3 eV, 1.1 at 6.7 eV and 1.9 at 7.9 eV.", "The remaining notes are on the crystal's structure and ground state.", "Its volume ends 10% smaller than in the measured structure from which it began. The calculation leaves out thermal and zero-point expansion."]}, "run_times": {"this_property": ["HSE06 single point with band energies (76 atoms, 8 k-points, bands at 6 k-points): 39 s on 32 vCPUs (Intel Xeon).", "r²SCAN+rVV10 single point with independent-particle optics (76 atoms, 36 k-points, 281 bands, k·p interpolation between the k-points): 83 s on 16 vCPUs (Intel Xeon).", "r²SCAN+rVV10 single point with independent-particle optics (76 atoms, 36 k-points, 1 k-point for the optics, 104 empty bands): 90 s on 16 vCPUs (Intel Xeon).", "Together these used 67 vCPU-minutes."]}}